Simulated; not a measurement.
{"formula": "CuAuTe", "space_group": "C2/m", "property": "optical response and colour of a metal", "method": {"name": "r²SCAN+rVV10", "program": "dft", "known_error": "In our tests on 21 metals, its reflectance near 633 nm missed the measured one by 4 percentage points in the median, but by 19 to 28 in copper, TiN and AuAl₂, and in an earlier test by 38 in VN."}, "notes": ["The spectrum is that of independent particles, without local fields or spin–orbit coupling. The free electrons' damping isn't calculated, but taken as 0.1 eV. The transitions between bands are smeared by 0.1 eV, and their lifetimes, which would smooth peaks and dips, are left out.", "A reflectance is a flat surface's at normal incidence, and the colour is that of its mirror reflection in daylight. They and ε are means over polarisations. The film is free-standing and has that mean ε, and the sunlight is AM1.5G. The sphere is far smaller than the wavelength, and a value for a range is a mean over photon energy.", "The lowest plasmon is taken as the first energy at which ε₁ rises through zero with an ε₂ under 2, or under 5 if that zero is sharp. The strongest peak of energy loss can lie far higher. Over 8 eV ε₁ often grazes zero, so the plasmon can be many eV wide, and another zero could have counted. Its energy hasn't been tested against measurement."], "caution": "The crystal's structure or ground state is in some doubt; see the notes after the results.", "structure": {"cell": {"a": 8.963, "b": 3.721, "c": 8.022, "beta": 106.08}, "sites": [["Cu", "4i", 0.1322, 0, 0.115], ["Au", "4i", 0.4343, 0, 0.1418], ["Te", "4i", 0.1974, 0, 0.6839]], "relaxed_in": "r²SCAN+rVV10", "starting_structure": "a calculated one from the Alexandria database"}, "values": {"unscreened_plasma_energy_of_free_electrons_eV": 3.07, "least_unscreened_plasma_energy_over_polarisations_eV": 2.1, "polarisation_of_plasmon_and_onset": "in the direction in which the crystal conducts best", "lowest_plasmon_eV": 13.85, "interband_onset_eV": null, "reflectance_percent": {"450 nm": 46, "550 nm": 45, "633 nm": 44, "650 nm": 44}, "permittivity_at_633_nm": {"ε1": 9.3, "ε2": 15}, "interband_ε2": {"0.5 eV": 18, "0.75 eV": 21, "1 eV": 17, "1.25 eV": 15, "1.5 eV": 14, "2 eV": 15, "3 eV": 14, "5 eV": 8.5}, "colour_CIELAB": {"L*": 73, "a*": 0, "b*": -1, "C*": 1}, "sunlight_absorbed_by_an_opaque_piece_percent": 54, "daylight_through_a_10_nm_film_percent": 27, "width_of_hyperbolic_range_eV": 0.0, "absorption_of_a_small_sphere_in_water_um2_per_um3": {"400 to 700 nm": 13, "700 to 1350 nm": 5.9}, "mean_interband_ε2_from_800_to_2500_nm": 17}, "ground_state": {"method": "r²SCAN+rVV10", "program": "dft", "energy_above_hull_meV_per_atom": 95, "magnetic_order": "none"}, "notes_on_the_results": {"notes": ["The free electrons' plasma energy is 3.07 eV (4.1 along b, 2.6 nearly perpendicular to the bc plane and 2.1 at 7° from c). The plasmon is given for light polarised in the direction in which the crystal conducts best. That polarisation's ε₁ first rises through zero at 1.59 eV, but with an ε₂ of 13 that is too damped to count as a plasmon. The lowest zero that is sharp, or has little loss, is the plasmon at 13.85 eV.", "Up to 8 eV, the mean ε₂ of the transitions between bands has local peaks of 21 at 0.8 eV and 16 at 2.4 eV. For light polarised in the direction in which the crystal conducts best, the ε₂ of the transitions between bands is already over 1 at 0.3 eV, the lowest energy that is looked at, so no onset is given. A clear window, in which it stays under 1 just above the plasmon, is looked for only where the plasmon lies under 5 eV.", "At 633 nm, depending on the polarisation, the reflectance runs from 41 to 47%, a contrast of 5 points by the unrounded values.", "The absorption of a small sphere of it in water has no strong, clear peak between 0.5 and 5 eV, but rises to 56 μm² per μm³ by 5 eV. The sphere's plasmon needs ε₁ near −3.5 and a small ε₂.", "From 2.91 eV to 5.08 eV, ε₁ is negative for one polarisation and positive for another, and that is the widest of several such stretches. But to count as hyperbolic it has to be larger in size than ε₂ in both, and no such range is 0.05 eV wide. Within that stretch it comes nearest at 3.88 eV, where ε is −1.6 + 11i at 28° from a and 3.7 + 11i at 44° from c.", "r²SCAN+rVV10 puts the filled d bands of Cu and Au too high, so any transitions from them begin too low, in a true metal by some tenths of an eV. Local fields would change ε most for light polarised perpendicular to its layers.", "The remaining notes are on the crystal's structure and ground state.", "Started from a learned potential's guess instead, DFT relaxes the crystal into another form, with space group C2/m and 20.78 Å³ per atom, which is 7 meV per atom lower, and which the energy above the hull doesn't count."]}, "run_times": {"this_property": ["r²SCAN+rVV10 single point with independent-particle optics (6 atoms, 480 k-points, 240-point k-mesh for the optics, 92 bands, k·p interpolation between the k-points): 62 s on 4 vCPUs (AMD EPYC)."]}}